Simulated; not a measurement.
{"formula": "Ag2OsCl4F2", "space_group": "C2/m", "property": "effective masses", "method": {"name": "r²SCAN+rVV10 without spin–orbit coupling or phonons, as the bare bands' conductivity masses, averaged over each edge's carriers at 300 K", "program": "The DFT code and BoltzTraP2 26.3.1"}, "notes": ["The layers lie in the ab plane.", "A carrier's mass is the harmonic mean over directions.", "The distance to the next band is the least at one k-point, among the states within 0.1 eV of the edge.", "Spin–orbit coupling on its heavy atoms can change the masses markedly.", "The moments are held in their order, which a real crystal may have lost at 300 K. Another order, even of nearly the same energy, can halve or double a heavy mass.", "Values are capped at 50 mₑ. A heavier mass is only rough, and the interpolation's noise can make it far too light.", "The remaining notes are on the crystal's structure and ground state.", "Without a U, the gap in r²SCAN+rVV10 of a compound with moments on an open d shell can be several times too narrow.", "With spin–orbit coupling a gap in r²SCAN+rVV10 is usually too narrow, so it needn't be nearer the real one than the gap without.", "The magnetic orders were compared without spin–orbit coupling, which is strong on Os, and can change which is lowest.", "r²SCAN+rVV10 can choose the wrong magnetic order, or give one to a crystal that really has none."], "caution": "Some of these results are doubtful; see the notes after them.", "structure": {"cell": {"a": 9.86, "b": 7.952, "c": 5.247, "beta": 97.7}, "sites": [["Ag", "4i", 0.3708, 0, 0.8581], ["Os", "2a", 0, 0, 0], ["Cl", "8j", 0.1357, 0.2012, 0.2361], ["F", "4i", 0.1228, 0, 0.7497]], "relaxed_in": "r²SCAN+rVV10", "starting_structure": "a calculated one from the Alexandria database"}, "values": {"electron_mass_mₑ": 9.9, "electron_masses_by_direction_mₑ": {"along b": 7.5, "at 24° from [10−1]": 8.1, "at 10° from [101]": 22}, "electron_mass_within_layers_mₑ": 9.5, "electron_density_of_states_mass_mₑ": 6.6, "effective_density_of_conduction_states_at_300_K_per_cm3": 4.2e+20, "distance_to_the_next_conduction_band_of_its_spin_eV": 0.0, "hole_mass_mₑ": 2.6, "hole_masses_by_direction_mₑ": {"along b": 0.89, "at 21° from [101]": 40, "at 14° from [10−1]": "over 50"}, "hole_mass_within_layers_mₑ": 1.8, "hole_density_of_states_mass_mₑ": 8.3, "effective_density_of_valence_states_at_300_K_per_cm3": 6e+20, "distance_to_the_next_valence_band_of_its_spin_eV": 0.11}, "ground_state": {"method": "r²SCAN+rVV10", "program": "dft", "energy_above_hull_meV_per_atom": 74, "magnetic_order": "antiferromagnetic"}, "notes_on_the_results": {"notes": ["Holes: 0.89 mₑ along b, 39.5 at 21° from [101] and 970 at 14° from [10−1], with a harmonic mean of 2.60. Within the layers the mass runs from 0.89 mₑ along b to 91 along a, with a harmonic mean of 1.76, or 1.74 with the heavier counted as 50. Their density-of-states mass, with all bands and valleys, is 8.32 mₑ. At the edge's own wavevector, the next band of its spin lies 0.22 eV lower. Among the states within 0.1 eV of the edge, that vertical distance falls to about 0.11 eV.", "The gap of these bands, 1.29 eV, is well under HSE06's, 2.48, so their edges may be other states than the real ones, or have other shapes.", "The magnetic cell is twice as large as the crystal's primitive cell. That folds the bands, so the next band can be the same one, brought from another wavevector."], "on_the_method": {"known_error": "We have no test on magnets or on bands as narrow as its electrons', whose masses depend strongly on the functional, and whose real carriers often hop as small polarons."}}, "run_times": {"this_property": ["r²SCAN+rVV10 single point with band energies, 6 runs (18 atoms, 108 k-points, spin-polarised): from 19 s (bands at 1 k-point) to 1.7 min (bands at 278 k-points) on 16 vCPUs (Intel Xeon), summing to 6.3 min.", "BoltzTraP2, band interpolation and Boltzmann transport (18 atoms, 12 bands, 538 irreducible k-points): 7 s on 4 vCPUs (Intel Xeon).", "Together these used 1.7 vCPU-hours."]}}